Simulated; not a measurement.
{"material": "P6₃/mmc Hf(0001) on Pnma ZrGe(110)", "family": "joints between two conductors", "design": {"substrate": "ZrGe", "film": "Hf", "fit": 1}, "method": "One abrupt interface between two stoichiometric slabs in vacuum, at 0 K, with the film strained to the substrate. Indices are on the axes of each space group's standard setting. Each crystal was relaxed beforehand in r²SCAN+rVV10 in VASP. The learned potential PET-MAD ranked its faces and endings, and with D3 chose the arrangement, and but for magnetic metals and some other magnets set the film's thinning and inner displacements and each slab's far face, which DFT holds as they are. r²SCAN+rVV10 in our DFT code (PAW, 480 eV, dipole correction) relaxed up to 6 Å on each side of the interface, and the same atoms of each slab alone, for up to three pairs of endings. The values are those of the pair with the highest work of separation less the cost of its two cuts, which is the potential's less what the bare slabs gain in DFT.", "check_against_measurements": {"summary": "The works were compared with published values for 30 pairs. The 6 pairs of solid elements, whose values rest on estimated surface energies, were 0.27 J/m² off (root mean square), but the 24 of a metal on a carbide, nitride or boride, mostly measured as liquid drops and then raised by 28% (the median by which the solid metals' calculated surface energies exceed their liquids' measured surface tensions), were 1.3 J/m² too high on average, and their differences hardly beat predicting none (1.15 against 1.26 J/m²). The work functions of 41 faces, nearly all of elements, were 0.31 eV off, and 0.11 eV too low on average. Works between other compounds, and the distance, are unchecked. About a fifth of the library was added after this comparison: most of its magnets, ordered alloys and semimetals, every crystal of over 24 atoms, and those with Pr, Nd or a noble gas.", "properties": {"work of separation": {"bar": "missed, with an error in a change of 1.18 J/m², against a bar of 0.45 and 1.44 for predicting no change", "least_change_taken_as_resolved": "1.45 J/m²"}, "contact potential": {"bar": "missed, with an error in a change of 0.41 eV, against a bar of 0.30 and 0.82 for predicting no change", "least_change_taken_as_resolved": "0.45 eV"}}}, "warnings": ["Nothing tests how far the two crystals would react in time, or whether this interface could be grown. Other faces, endings or oxygen contents can give very different values."], "substrate": {"formula": "ZrGe", "space_group": "Pnma", "lattice_lengths_A": [7.081, 3.903, 5.399], "face": "(110)", "cells_in_the_ending": 1, "outer_planes_before_relaxing": "Zr, Ge at 0.4 Å, Ge at 0.8 Å, Zr at 1.2 Å", "on_the_relaxed_bare_face": "each element's outermost atom lies at a depth of 0.0 Å for Zr and 0.1 Å for Ge", "bare_work_function_eV": 3.7}, "film": {"formula": "Hf", "space_group": "P6_3/mmc", "lattice_lengths_A": [3.183, 3.183, 5.022], "face": "(0001)", "cells_in_the_ending": 1, "outer_planes_before_relaxing": "Hf, Hf at 2.5 Å", "note": "The lattice lengths are the unstrained crystal's, and the bare levels the strained film's.", "bare_work_function_eV": 4.62}, "fit": "10 cells of Hf(0001) on 2 of ZrGe(110), with [1-100] along [001], in 87.3 Å² and 106 atoms; the film is strained by +1.6% and −2.1% in the plane and +0.0% along its normal", "values": {"work_of_separation_J_per_m2": 3.06, "shortest_distance_across_A": 2.7, "contact_potential_eV": 0.92}, "standard_errors": {}, "definitions": {"work_of_separation_J_per_m2": "The energy to part the interface into two relaxed slabs, with the film still strained.", "shortest_distance_across_A": "The shortest distance between an atom of the substrate and one of the film.", "contact_potential_eV": "The film's work function less the substrate's, on the bare faces that join."}, "search": ["the learned potential PET-MAD, with D3's dispersion, relaxed 32 placings of 2 pairs of endings, and has a work of separation of 3.36 J/m² for this one", "ZrGe ends, before relaxing and in one cell of its face, in Zr, Ge at 0.4 Å, Ge at 0.8 Å, Zr at 1.2 Å", "Hf ends, before relaxing and in one cell of its face, in Hf, Hf at 2.5 Å"], "other_endings": ["in the same DFT with ZrGe ending in Ge, Zr at 0.4 Å, Zr at 0.9 Å, Ge at 1.4 Å, which ranks 0.12 J/m² behind: contact potential +0.61 eV and work of separation 2.95 J/m², with a bare work function of 4.00 eV for ZrGe and Hf–Ge nearest across (its joined cell's furthest atom, of Ge, moved 1.34 Å; less sure, for a rearranged joined cell and the start of a reaction or of mixing)"], "bonding": "shortest distance across 2.70 Å (Hf–Ge, the film's atom first); contacts within 1.17 times their covalent radii and 0.7 Å of both atoms' shortest: Hf–Ge 16.0 per nm² at 2.70–3.26 Å, Hf–Zr 14.9 per nm² at 2.76–3.56 Å", "structure": {"cell_A": [[5.399, 0.0, 0.0], [0.0, 16.17, 0.0], [0.0, 0.0, 36.0]], "symbols": "Zr Ge Ge Zr Zr Ge Ge Zr Zr Ge Ge Zr Zr Ge Ge Zr Zr Ge Ge Zr Zr Ge Ge Zr Zr Ge Ge Zr Zr Ge Ge Zr Zr Ge Ge Zr Zr Ge Ge Zr Zr Ge Ge Zr Zr Ge Ge Zr Zr Ge Ge Zr Zr Ge Ge Zr Hf Hf Hf Hf Hf Hf Hf Hf Hf Hf Hf Hf Hf Hf Hf Hf Hf Hf Hf Hf Hf Hf Hf Hf Hf Hf Hf Hf Hf Hf Hf Hf Hf Hf Hf Hf Hf Hf Hf Hf Hf Hf Hf Hf Hf Hf Hf Hf Hf Hf", "substrate_atoms": 56, "positions_from_the_learned_potential_A": [[0.53, 3.17, 6.55], [3.24, 2.32, 6.6], [0.76, 5.8, 6.87], [3.35, 4.99, 7.58], [1.98, 8.12, 7.99], [4.6, 7.36, 8.15], [1.89, 2.67, 8.79], [4.68, 1.84, 9.16], [0.68, 5.01, 9.67], [3.52, 4.18, 10.15], [0.78, 7.62, 10.42], [3.39, 6.82, 10.85], [1.99, 1.84, 11.39], [4.58, 1.05, 11.8], [1.88, 4.49, 12.13], [4.71, 3.69, 12.51], [0.71, 6.82, 13.06], [3.48, 6.03, 13.44], [0.84, 1.32, 13.85], [3.41, 0.52, 14.33], [1.98, 3.7, 14.71], [4.64, 2.89, 15.05], [1.95, 6.23, 15.71], [4.69, 5.51, 15.78], [0.63, 0.68, 16.56], [3.66, 7.7, 17.14], [0.63, 3.61, 17.37], [3.25, 2.6, 17.25], [0.53, 11.25, 6.55], [3.24, 10.41, 6.6], [0.76, 13.89, 6.87], [3.35, 13.07, 7.58], [1.98, 0.03, 7.99], [4.6, 15.44, 8.15], [1.89, 10.75, 8.79], [4.68, 9.93, 9.16], [0.68, 13.09, 9.67], [3.52, 12.26, 10.15], [0.78, 15.7, 10.42], [3.39, 14.91, 10.85], [1.99, 9.93, 11.39], [4.58, 9.13, 11.8], [1.88, 12.57, 12.13], [4.71, 11.77, 12.54], [0.73, 14.89, 13.11], [3.55, 14.07, 13.6], [0.89, 9.42, 13.84], [3.46, 8.6, 14.34], [2.01, 11.8, 14.78], [4.69, 11.0, 15.11], [1.84, 14.43, 15.69], [4.66, 13.59, 16.27], [0.79, 8.59, 16.46], [3.36, 15.99, 17.13], [0.69, 11.28, 17.43], [3.32, 10.46, 17.25], [2.16, 0.87, 29.45], [1.3, 15.42, 27.03], [2.15, 0.87, 24.47], [1.25, 15.38, 21.91], [2.14, 0.77, 19.49], [2.16, 4.1, 29.45], [1.3, 2.49, 27.03], [2.15, 4.11, 24.47], [1.35, 2.44, 22.02], [2.23, 4.08, 19.65], [4.86, 2.49, 29.45], [4.0, 0.87, 27.03], [4.85, 2.49, 24.47], [4.01, 0.82, 21.97], [4.94, 2.38, 19.58], [2.16, 7.34, 29.45], [1.3, 5.72, 27.03], [2.15, 7.34, 24.47], [1.26, 5.76, 21.89], [2.1, 7.42, 19.39], [4.86, 5.72, 29.45], [4.0, 4.1, 27.03], [4.85, 5.72, 24.47], [4.08, 4.14, 21.95], [4.85, 5.68, 19.12], [2.16, 10.57, 29.45], [1.3, 8.95, 27.03], [2.15, 10.58, 24.47], [1.29, 8.92, 22.0], [2.12, 10.58, 19.75], [4.86, 8.95, 29.45], [4.0, 7.34, 27.03], [4.85, 8.96, 24.47], [3.98, 7.3, 21.83], [4.88, 9.02, 19.43], [2.16, 13.8, 29.45], [1.3, 12.19, 27.03], [2.15, 13.81, 24.47], [1.24, 12.3, 21.9], [2.05, 13.68, 18.44], [4.86, 12.19, 29.45], [4.0, 10.57, 27.03], [4.85, 12.19, 24.47], [4.05, 10.59, 22.03], [4.63, 12.3, 19.46], [4.86, 15.42, 29.45], [4.0, 13.8, 27.03], [4.85, 15.43, 24.47], [3.9, 13.83, 21.94], [4.84, 15.32, 19.34]], "relaxed_positions_A": [[0.53, 3.17, 6.55], [3.24, 2.32, 6.6], [0.76, 5.8, 6.87], [3.35, 4.99, 7.58], [1.98, 8.12, 7.99], [4.6, 7.36, 8.15], [1.89, 2.67, 8.79], [4.68, 1.84, 9.16], [0.68, 5.01, 9.67], [3.52, 4.18, 10.15], [0.78, 7.62, 10.42], [3.39, 6.82, 10.85], [1.99, 1.84, 11.39], [4.58, 1.05, 11.8], [1.88, 4.49, 12.13], [4.71, 3.7, 12.52], [0.71, 6.82, 13.08], [3.47, 6.03, 13.47], [0.84, 1.35, 13.86], [3.41, 0.54, 14.32], [1.99, 3.72, 14.73], [4.63, 2.91, 15.07], [1.94, 6.27, 15.73], [4.67, 5.52, 15.83], [0.62, 0.66, 16.55], [3.67, 7.76, 17.13], [0.68, 3.55, 17.35], [3.3, 2.55, 17.27], [0.53, 11.25, 6.55], [3.24, 10.41, 6.6], [0.76, 13.89, 6.87], [3.35, 13.07, 7.58], [1.98, 0.03, 7.99], [4.6, 15.44, 8.15], [1.89, 10.75, 8.79], [4.68, 9.93, 9.16], [0.68, 13.09, 9.67], [3.52, 12.26, 10.15], [0.78, 15.7, 10.42], [3.39, 14.91, 10.85], [1.99, 9.93, 11.39], [4.58, 9.13, 11.8], [1.88, 12.57, 12.13], [4.71, 11.78, 12.55], [0.72, 14.9, 13.12], [3.53, 14.08, 13.59], [0.85, 9.44, 13.85], [3.43, 8.63, 14.32], [2.01, 11.81, 14.8], [4.68, 11.02, 15.12], [1.83, 14.43, 15.7], [4.65, 13.6, 16.23], [0.79, 8.63, 16.49], [3.35, 15.99, 17.14], [0.68, 11.32, 17.45], [3.32, 10.49, 17.28], [2.17, 0.89, 29.44], [1.32, 15.44, 27.02], [2.16, 0.89, 24.46], [1.26, 15.39, 21.91], [2.16, 0.82, 19.53], [2.17, 4.12, 29.44], [1.32, 2.5, 27.02], [2.16, 4.12, 24.46], [1.38, 2.47, 22.03], [2.26, 4.08, 19.67], [4.87, 2.5, 29.44], [4.02, 0.89, 27.02], [4.86, 2.51, 24.46], [4.03, 0.85, 21.98], [4.95, 2.45, 19.64], [2.17, 7.35, 29.44], [1.32, 5.74, 27.02], [2.16, 7.36, 24.46], [1.27, 5.8, 21.88], [2.14, 7.43, 19.39], [4.87, 5.74, 29.44], [4.02, 4.12, 27.02], [4.86, 5.74, 24.46], [4.1, 4.19, 21.96], [4.88, 5.71, 19.17], [2.17, 10.59, 29.44], [1.32, 8.97, 27.02], [2.16, 10.59, 24.46], [1.33, 8.92, 22.01], [2.14, 10.6, 19.78], [4.87, 8.97, 29.44], [4.02, 7.35, 27.02], [4.86, 8.98, 24.46], [4.0, 7.3, 21.82], [4.91, 9.03, 19.46], [2.17, 13.82, 29.44], [1.32, 12.2, 27.02], [2.16, 13.83, 24.46], [1.26, 12.32, 21.91], [2.03, 13.65, 18.44], [4.87, 12.2, 29.44], [4.02, 10.59, 27.02], [4.86, 12.21, 24.46], [4.09, 10.6, 22.03], [4.64, 12.32, 19.5], [4.87, 15.44, 29.44], [4.02, 13.82, 27.02], [4.86, 15.44, 24.46], [3.91, 13.87, 21.94], [4.82, 15.39, 19.37]], "largest_force_eV_per_A": 0.06}, "run_times": ["structure search with the learned potential PET-MAD and D3 (106 atoms): 138 s on 16 vCPUs (AMD EPYC).", "r²SCAN+rVV10 relaxation of a slab in our DFT code, 5 runs (50 to 106 atoms): 59 to 616 s each on 16 vCPUs (AMD EPYC, Intel Xeon).", "r²SCAN+rVV10 single point of a slab in our DFT code, 5 runs (50 to 106 atoms): 24 to 403 s each on 16 vCPUs (AMD EPYC, Intel Xeon)."]}